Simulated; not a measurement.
{"formula": "NiS2", "space_group": "Pa-3", "property": "relaxed structure and ground state", "method": {"name": "PBEsol", "program": "VASP 6.6.1", "in_general": "The crystal is relaxed with density functional theory in VASP, a plane-wave PAW code, using PBEsol, a GGA functional, with spin. DFT starts from a learned potential's guess (PET-MAD or PET-OMat) where that lies near the starting structure, and from the starting structure too where the guess goes far. A few collinear magnetic orders are tried wherever a moment survives, and the relaxation keeps the starting symmetry unless such an order lowers it. All this is at 0 K, for perfectly ordered crystals, without zero-point energy, spin–orbit coupling, a Hubbard U or long-range dispersion forces. VASP gives the energies, forces and stresses, and our own optimiser moves the atoms and the cell, with the stress corrected for the finite cutoff."}, "values": {"volume_Å3_per_atom": 14.04, "density_g_per_cm3": 4.84, "formation_energy_eV_per_atom": -0.364, "band_gap_eV": 0.0, "magnetic_order": "none"}, "structure": {"cell": {"a": 5.524}, "sites": [["Ni", "4a", 0, 0, 0], ["S", "8c", 0.3906, 0.3906, 0.3906]], "relaxed_in": "PBEsol", "starting_structure": "a measured one from the Crystallography Open Database", "before_relaxation": {"space_group": "Pa-3", "cell": {"a": 5.686}, "sites": [["Ni", "4a", 0, 0, 0], ["S", "8c", 0.3948, 0.3948, 0.3948]]}}, "measured": ["Measured at 295 K: a = 5.686 Å (Zeitschrift für Kristallographie 186, 213, 1989; COD 9008392). The relaxed volume is 8.3% smaller. In the measured cell, the relaxed fractional coordinates put every atom within 0.05 Å of its measured place."], "notes_on_the_results": {"notes": ["Relaxed NiS₂: space group Pa-3, 12 atoms in the primitive cell, 14.04 Å³ per atom, 4.84 g/cm³", "Neighbours: Ni has 6 S at 2.32 Å [NiS₆ octahedron, angles 86 to 94°]. S has 1 S at 2.09 Å and 3 Ni at 2.32 Å. The shortest Ni–Ni distance is 3.91 Å.", "Formation energy: −0.364 eV per atom, from ferromagnetic fcc Ni (space group Fm-3m) and orthorhombic S₈ (space group Fddd).", "Magnetism: no moments. Weak ones appear on a coarse mesh of k-points, but not on the finest.", "Band gap (PBEsol): none, so it is a metal. The density of states at the Fermi level, averaged over about 0.1 eV, is 0.73 per eV per atom."]}, "run_times": {"this_calculation": ["VASP, PBEsol single point, 6 runs (12 atoms): from 28 s (128 k-points, light settings) to 2.0 min (128 k-points, spin-polarised, light settings) on 16 vCPUs (AMD EPYC), summing to 6.6 min.", "The learned potential PET-OMat, finite-difference Hessian to precondition DFT's relaxation, 2 runs (12 atoms): 9 to 10 s each on 4 vCPUs (Intel Xeon).", "VASP, PBEsol relaxation, 2 runs (12 atoms, 108 k-points, spin-polarised, 4 steps): 3.3 to 3.9 min each on 16 vCPUs (AMD EPYC).", "VASP, PBEsol single point with band energies (12 atoms, 250 k-points, bands at 58 k-points): 74 s on 16 vCPUs (AMD EPYC).", "Together these used 4.0 vCPU-hours."]}}